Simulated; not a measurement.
{"formula": "Sc2ZnSi2", "space_group": "P4/mbm", "property": "Bader charges", "method": {"name": "r²SCAN, with Bader's analysis of the density", "program": "our DFT code", "known_error": "In our tests on over 100 crystals, our DFT code's and VASP's mean charges of an element differed by 0.01 e in the median, and by about 0.3 e at most, in perchlorates, where our DFT code's match a calculation with all the electrons."}, "notes": ["A Bader charge is not an oxidation state: in a salt it's usually smaller, and in an alloy it also counts how the atoms share the space.", "Our own script averages the atoms' charges, and gives any maximum of the density on a bond between two like atoms of a non-metal or metalloid to those atoms.", "Electrons between the atoms, as in an electride, count as an atom's unless the density has a maximum there."], "structure": {"cell": {"a": 6.543, "c": 4.017}, "sites": [["Sc", "4g", 0.1749, 0.6749, 0], ["Zn", "2b", 0, 0, 0.5], ["Si", "4h", 0.3745, 0.8745, 0.5]], "relaxed_in": "r²SCAN", "starting_structure": "a calculated one from the Open Quantum Materials Database"}, "values": {"mean_charges_e": {"Sc": 1.48, "Zn": -0.37, "Si": -1.3}, "mean_basin_volumes_Å3": {"Sc": 11.5, "Zn": 18.8, "Si": 22.1}}, "ground_state": {"method": "r²SCAN", "program": "our DFT code", "energy_above_hull_meV_per_atom": 5, "magnetic_order": "none"}, "run_times": {"this_property": ["Our DFT code, r²SCAN single point with Bader charges (10 atoms, 504 k-points): 22 s on 4 vCPUs (AMD EPYC)."]}}